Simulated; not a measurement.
{"formula": "Nb3S5", "space_group": "P1", "property": "Seebeck coefficient against doping and temperature", "of": {"carriers": "holes"}, "method": {"name": "Boltzmann equation at a constant relaxation time, on r²SCAN's bands with spin–orbit coupling", "program": "The DFT code and BoltzTraP2 26.3.1", "known_error": "In our tests on six undoped semimetals at 300 K, it had the wrong sign in four, and missed the measured coefficients by 9 to 177 μV/K. In later tests with the DFT code on ScAs and WSi₂, whose bands overlap by over 1 eV, it had the right signs, and missed their small coefficients by up to 7 μV/K. In our tests on 18 doped crystals with gaps under 1 eV in r²SCAN, it missed 76 measured coefficients by 24 μV/K in the median, and nine in ten by under 100."}, "notes": ["BoltzTraP2 interpolated the bands from 480 k-points that symmetry leaves distinct, and misses further points near the edges by about 1 meV.", "Each mass is that of one parabolic band with as many holes and the same conductivity or Seebeck coefficient. Those are of the holes alone, and count the undoped crystal's own among them.", "The values without an axis are for grains of all orientations side by side. In so low a symmetry the axes are the conductivity's principal ones, which are found anew at each doping and temperature.", "While one sign of carrier conducts, the coefficient depends on how the relaxation time changes with energy, and not on its length. The second set of values has scattering in proportion to the density of states, which in doped crystals missed measurements by more, nearly always falling short, and sometimes had the wrong sign. Among undoped semimetals it had the measured sign in CoSi, NbP, NbAs, TaAs and ScAs, but on r²SCAN's bands not in Fe₂VAl.", "Doping only moves the Fermi level in the static crystal's bands, which is crude at 10²¹ per cm³. Phonon drag and polarons are left out, and whether the crystal can be so doped or so heated isn't calculated."], "caution": "Some of these results are doubtful; see the notes after them.", "structure": {"cell": {"a": 7.903, "b": 8.895, "c": 9.233, "alpha": 93.97, "beta": 94.82, "gamma": 113.5}, "sites": [["Nb", "1a", 0, 0, 0], ["Nb", "1a", 0.0322, 0.8972, 0.5028], ["Nb", "1a", 0.1424, 0.3089, 0.6033], ["Nb", "1a", 0.234, 0.7053, 0.7025], ["Nb", "1a", 0.3404, 0.1043, 0.8012], ["Nb", "1a", 0.4364, 0.5033, 0.895], ["Nb", "1a", 0.5451, 0.9084, 0.002], ["Nb", "1a", 0.5922, 0.3946, 0.5972], ["Nb", "1a", 0.6395, 0.3035, 0.1061], ["Nb", "1a", 0.7407, 0.7069, 0.2005], ["Nb", "1a", 0.84, 0.1035, 0.2998], ["Nb", "1a", 0.9358, 0.5041, 0.4033], ["S", "1a", 0.0061, 0.0543, 0.733], ["S", "1a", 0.0451, 0.9532, 0.2487], ["S", "1a", 0.1079, 0.4531, 0.8308], ["S", "1a", 0.1325, 0.3571, 0.3421], ["S", "1a", 0.2093, 0.8547, 0.9333], ["S", "1a", 0.2298, 0.7527, 0.443], ["S", "1a", 0.3051, 0.2537, 0.0304], ["S", "1a", 0.3254, 0.1427, 0.5353], ["S", "1a", 0.4135, 0.657, 0.1258], ["S", "1a", 0.431, 0.567, 0.6347], ["S", "1a", 0.5103, 0.0508, 0.2306], ["S", "1a", 0.5321, 0.9546, 0.7403], ["S", "1a", 0.6034, 0.453, 0.3316], ["S", "1a", 0.6414, 0.3543, 0.8482], ["S", "1a", 0.7054, 0.8526, 0.4263], ["S", "1a", 0.7324, 0.7477, 0.9322], ["S", "1a", 0.806, 0.2518, 0.5299], ["S", "1a", 0.8384, 0.1701, 0.0402], ["S", "1a", 0.8998, 0.6494, 0.6337], ["S", "1a", 0.934, 0.5557, 0.1444]], "relaxed_in": "r²SCAN", "starting_structure": "a calculated one from the Materials Project"}, "values": {"net_doping_per_cm3": [1e+18, 1e+19, 1e+20, 1e+21], "seebeck_coefficient_microvolt_per_K": {"300 K": [30, 33, 57, 23], "600 K": [65, 65, 71, 41], "900 K": [77, 77, 78, 55]}, "seebeck_coefficient_with_scattering_by_density_of_states_microvolt_per_K": {"300 K": [99, 97, 73, -33], "600 K": [85, 84, 70, -32], "900 K": [66, 65, 57, -19]}, "seebeck_coefficient_by_axis_microvolt_per_K": {"best conducting": {"300 K": [45, 48, 57, 33], "600 K": [64, 64, 65, 53], "900 K": [80, 81, 84, 66]}, "second": {"300 K": [36, 38, 61, 11], "600 K": [78, 78, 81, 28], "900 K": [84, 84, 80, 45]}, "third": {"300 K": [-39, -32, 43, 21], "600 K": [35, 38, 59, 38], "900 K": [53, 54, 62, 48]}}, "conductivity_over_relaxation_time_1e18_per_ohm_m_s": {"300 K": [5.1, 5.2, 6.4, 27], "600 K": [8.8, 8.9, 9.9, 26], "900 K": [12, 12, 13, 24]}, "conductivity_over_relaxation_time_by_axis_1e18_per_ohm_m_s": {"best conducting": {"300 K": [7.4, 7.5, 9.5, 39], "600 K": [12, 12, 13, 36], "900 K": [16, 16, 17, 33]}, "second": {"300 K": [5.8, 5.9, 7.4, 27], "600 K": [10, 10, 12, 27], "900 K": [14, 15, 15, 25]}, "third": {"300 K": [2.2, 2.2, 2.3, 16], "600 K": [4.3, 4.3, 4.7, 14], "900 K": [6.5, 6.6, 6.9, 13]}}, "undoped_seebeck_coefficient_microvolt_per_K": {"300 K": 29, "600 K": 64, "900 K": 77}, "undoped_seebeck_coefficient_with_scattering_by_density_of_states_microvolt_per_K": {"300 K": 99, "600 K": 85, "900 K": 66}, "undoped_seebeck_coefficient_by_axis_microvolt_per_K": {"best conducting": {"300 K": 45, "600 K": 64, "900 K": 80}, "second": {"300 K": 35, "600 K": 78, "900 K": 84}, "third": {"300 K": -40, "600 K": 35, "900 K": 53}}, "undoped_conductivity_over_relaxation_time_1e18_per_ohm_m_s": {"300 K": 5.1, "600 K": 8.8, "900 K": 12}, "undoped_conductivity_over_relaxation_time_by_axis_1e18_per_ohm_m_s": {"best conducting": {"300 K": 7.4, "600 K": 12, "900 K": 16}, "second": {"300 K": 5.8, "600 K": 10, "900 K": 14}, "third": {"300 K": 2.2, "600 K": 4.3, "900 K": 6.5}}, "undoped_carriers_of_each_sign_per_cm3": {"300 K": 8.1e+19, "600 K": 1.8e+20, "900 K": 3.1e+20}, "fermi_level_below_the_valence_band_top_eV": {"300 K": [0.07, 0.07, 0.1, 0.39], "600 K": [0.12, 0.12, 0.14, 0.36], "900 K": [0.15, 0.16, 0.17, 0.34]}, "conductivity_mass_in_electron_masses": {"300 K": [0.59, 0.59, 0.61, 1.0], "600 K": [0.67, 0.67, 0.68, 1.1], "900 K": [0.82, 0.83, 0.85, 1.2]}, "seebeck_mass_in_electron_masses": {"300 K": [0.78, 0.78, 0.76, 0.77], "600 K": [0.71, 0.71, 0.7, 0.7], "900 K": [0.7, 0.7, 0.7, 0.68]}, "highest_power_factor_over_relaxation_time_1e10_W_per_m_K2_s": {"300 K": 2.8, "600 K": 6.4, "900 K": 9.3}, "doping_at_that_power_factor_per_cm3": {"300 K": 2e+20, "600 K": 3e+20, "900 K": 4e+20}, "seebeck_coefficient_at_that_power_factor_microvolt_per_K": {"300 K": 56, "600 K": 67, "900 K": 74}, "overlap_of_these_bands_eV": 0.09}, "ground_state": {"method": "r²SCAN", "program": "dft", "energy_above_hull_meV_per_atom": 0, "magnetic_order": "none"}, "notes_on_the_results": {"notes": ["The undoped crystal's own electrons and holes change the coefficient by 10 μV/K or more up to 10²⁰ per cm³ at 300 K, up to 10²⁰ at 600 K and up to 10²⁰ at 900 K, and the second set's often at heavier doping and lower temperature too. Those values hang on the overlap, and on giving electrons and holes the same relaxation time. r²SCAN can close a real gap. HSE06 gives these bands no gap.", "The bands have an overlap of 0.09 eV, against an overlap of 0.07 eV without spin–orbit coupling. A narrow gap or an overlap can change much with the method, and these results with it.", "Within 0.3 eV of their top, the valence bands have maxima at the zone-boundary point k = (0.5, 0, −0.5) (one valley). Here k is in the reciprocal axes of the conventional cell. Valleys with a barrier of under 15 meV between them count as one.", "If the real crystal has a gap, even HSE06 may leave it too narrow or closed, since the structure was relaxed without one, which can move the bonds that set it.", "The undoped values hang on the overlap, and the coefficient above all on the assumption that electrons and holes have the same relaxation time.", "The highest power factor is sought among the dopings of 10¹⁷ to 10²¹ per cm³ that give the coefficient the carriers' own sign, and leave the Fermi level within 0.5 eV of the overlap. At 300, 600 and 900 K its coefficient is under 100 μV/K in size, so the carriers' own conduction of heat would leave a poor thermoelectric.", "The remaining notes are on the crystal's structure and ground state.", "The ground state's bands, in r²SCAN, touch or overlap only slightly, and that functional can close a real gap."]}, "run_times": {"this_property": ["r²SCAN+SOC single point with band energies, 5 runs (32 atoms, 120 k-points): from 4.9 min (bands at 132 k-points) to 13 min (bands at 109 k-points) on 16 vCPUs, summing to 43 min.", "BoltzTraP2, band interpolation and Boltzmann transport (32 atoms, 34 bands, 480 irreducible k-points): 10 s on 4 vCPUs (AMD EPYC).", "BoltzTraP2, band interpolation and search for valleys (32 atoms, 34 bands, 480 irreducible k-points): 4 s on 4 vCPUs (AMD EPYC).", "Together these used 11 vCPU-hours."]}}